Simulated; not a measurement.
{"formula": "LaFeGa2", "space_group": "Cmcm", "property": "orbital make-up of the electronic states", "method": {"name": "r²SCAN, with Löwdin's projections of the states", "program": "our DFT code", "known_error": "In our tests on 61 crystals, our DFT code and VASP agreed within 0.05 eV on a centre and 1 point on a share nine times in ten, but another choice of orbitals often changes a share by 10 to 60% of itself, and typically moves a centre by 0.1 eV, or by 0.3 for an early metal's d and 0.7 for a metal's p."}, "notes": ["Our DFT code projects the states on free atoms' orbitals, made orthogonal by Löwdin's method, and our own script averages over energy, so counts and shares are approximate.", "A shell's centre is the mean energy of the middle 80% of its filled states, over all its element's atoms, and its marks are the means around their 10% and 90% points. Its count includes its share of the bonds, so a formally empty shell has one too.", "Energies are from the Fermi level, and states are counted down to −12 eV, or −17 for La 5d, Ga 4s and Ga 4p. A shell may have gaps between its marks, so its centre is a mean and needn't be a level. Weight in a distant band can pull a mark far out, and the centre too.", "Densities of states are of both spins, and are converged to about 5%, except beside narrow peaks and in dips. Those at the Fermi level are averaged over about 0.1 eV, so beside a steep edge they take in its tail.", "The rest of the states lies in shells that aren't named, such as most elements' outer s, or in no orbital, as between the atoms. Most metals' empty p shells aren't projected on, so their neighbours' counts and shares take in part of that weight.", "The d shell of La is wide enough to take in part of the neighbours' states, so its weight in the filled states and at the Fermi level can be too high.", "The f shell of La is empty in the free atom, so its count is mixed in from other states, and its weight in the filled states and at the Fermi level depends much on the projection.", "The remaining notes are on the crystal's structure and ground state.", "r²SCAN puts the magnetic metals Cr, Fe and Co too low in energy beside many of their compounds, so one that has been made can seem unstable, most of all where that element is among its competing phases.", "r²SCAN can give a metal moments that are too large, or that the real one lacks, and can choose the wrong order."], "caution": "The crystal's structure or ground state is in some doubt; see the notes after the results.", "values": {"filled_shells": {"La 5d": {"electrons_per_atom": 2.2, "centre_eV": -2.17, "lower_mark_eV": -6.5, "upper_mark_eV": -0.4}, "La 4f": {"electrons_per_atom": 0.2, "centre_eV": -1.47, "lower_mark_eV": -4.3, "upper_mark_eV": -0.3}, "Fe 3d": {"electrons_per_atom": 6.6, "centre_eV": -2.74, "lower_mark_eV": -4.1, "upper_mark_eV": -0.7}, "Ga 4s": {"electrons_per_atom": 1.2, "centre_eV": -6.37, "lower_mark_eV": -8.6, "upper_mark_eV": -2.5}, "Ga 4p": {"electrons_per_atom": 2.2, "centre_eV": -2.53, "lower_mark_eV": -6.6, "upper_mark_eV": -0.6}}, "states_at_the_fermi_level_per_eV_per_atom": 0.51, "mean_states_per_eV_per_atom_in_ranges_from_the_fermi_level": {"−1.5 to 0 eV": 0.74, "−0.3 to 0 eV": 0.46, "0 to 0.3 eV": 0.63, "0 to 1.5 eV": 0.74}, "shares_at_the_fermi_level_percent": {"Fe 3d": 36, "La 5d": 29, "Ga 4p": 25, "La 4f": 3, "Ga 4s": 1, "the rest": 5}, "states_at_the_fermi_level_per_eV_per_atom_of_its_element": {"La 5d": 0.59, "La 4f": 0.061, "Fe 3d": 0.74, "Ga 4s": 0.015, "Ga 4p": 0.25}}, "structure": {"cell": {"a": 4.122, "b": 11.406, "c": 6.926}, "sites": [["La", "4c", 0, 0.0627, 0.25], ["Fe", "4c", 0, 0.7857, 0.25], ["Ga", "8f", 0, 0.3415, 0.06]], "relaxed_in": "r²SCAN", "starting_structure": "a guess, made by putting other elements into a known structure and scaling its cell"}, "ground_state": {"method": "r²SCAN", "program": "our DFT code", "energy_above_hull_meV_per_atom": 247, "magnetic_order": "antiferromagnetic"}, "notes_on_the_results": {"notes": ["Within 1.5 eV of the Fermi level the density of states, per eV and atom and averaged over about 0.1 eV, is highest (1.18) at −0.90 eV. It stays above half of that from −1.68 to −0.38 eV, which reaches beyond those 1.5 eV. Within 1.5 eV of the Fermi level it is lowest (0.43) at −0.20 eV.", "The remaining notes are on the crystal's structure and ground state.", "Another structure of this formula, one built by analogy with a form of LaNiGa₂, in space group Cmmm, lies 83 meV per atom below the crystal."]}, "run_times": {"this_property": ["Our DFT code, r²SCAN single point with density of states (16 atoms, 135 k-points, 960-point k-mesh for the density of states, spin-polarised): 2.9 min on 16 vCPUs (Intel Xeon)."]}}